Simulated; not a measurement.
{"formula": "Sc7Rh2S2", "space_group": "Imm2", "property": "optical response and colour of a metal", "method": {"name": "r²SCAN", "program": "dft", "known_error": "In our tests on 21 metals, its reflectance near 633 nm missed the measured one by 4 percentage points in the median, but by 19 to 28 in copper, TiN and AuAl₂, and in an earlier test by 38 in VN."}, "notes": ["The spectrum is that of independent particles, without local fields or spin–orbit coupling. The free electrons' damping isn't calculated, but taken as 0.1 eV. The transitions between bands are smeared by 0.1 eV, and their lifetimes, which would smooth peaks and dips, are left out.", "A reflectance is a flat surface's at normal incidence, and the colour is that of its mirror reflection in daylight. They and ε are means over polarisations. The film is free-standing and has that mean ε, and the sunlight is AM1.5G. The sphere is far smaller than the wavelength, and a value for a range is a mean over photon energy. The dip is the lowest clear local minimum from 390 to 750 nm, and its place is only rough.", "The lowest plasmon is taken as the first energy at which ε₁ rises through zero with an ε₂ under 2, or under 5 if that zero is sharp. The strongest peak of energy loss can lie far higher. Over 8 eV ε₁ often grazes zero, so the plasmon can be many eV wide, and another zero could have counted. Its energy hasn't been tested against measurement."], "values": {"unscreened_plasma_energy_of_free_electrons_eV": 1.51, "least_unscreened_plasma_energy_over_polarisations_eV": 1.04, "polarisation_of_plasmon_and_onset": "along a", "lowest_plasmon_eV": 10.72, "interband_onset_eV": null, "reflectance_percent": {"450 nm": 34, "550 nm": 40, "633 nm": 49, "650 nm": 50}, "permittivity_at_633_nm": {"ε1": -0.99, "ε2": 12}, "dip_in_reflectance": {"wavelength_nm": 470, "reflectance_percent": 33}, "interband_ε2": {"0.5 eV": 58, "0.75 eV": 45, "1 eV": 35, "1.25 eV": 28, "1.5 eV": 20, "2 eV": 12, "3 eV": 10, "5 eV": 7.6}, "plasmonic_quality_−ε1/ε2_at_633_nm": 0.08, "colour_CIELAB": {"L*": 71, "a*": 5, "b*": 9, "C*": 10}, "sunlight_absorbed_by_an_opaque_piece_percent": 49, "daylight_through_a_10_nm_film_percent": 40, "width_of_hyperbolic_range_eV": 0.0, "absorption_of_a_small_sphere_in_water_um2_per_um3": {"400 to 700 nm": 18, "700 to 1350 nm": 6.1}, "mean_interband_ε2_from_800_to_2500_nm": 36}, "structure": {"cell": {"a": 3.605, "b": 13.87, "c": 8.474}, "sites": [["Sc", "2a", 0, 0, 0], ["Sc", "4d", 0, 0.1184, 0.4034], ["Sc", "4d", 0, 0.3201, 0.6223], ["Sc", "4d", 0, 0.3658, 0.2451], ["Rh", "4d", 0, 0.239, 0.9271], ["S", "2a", 0, 0, 0.6518], ["S", "2b", 0, 0.5, 0.7491]], "relaxed_in": "r²SCAN", "starting_structure": "a guess, made by putting other elements into a structure that a learned potential had relaxed, and scaling its cell"}, "ground_state": {"method": "r²SCAN", "program": "dft", "energy_above_hull_meV_per_atom": 20, "magnetic_order": "none"}, "notes_on_the_results": {"notes": ["The free electrons' plasma energy is 1.51 eV (2.1 along a, 1.1 along b and 1.0 along c). The plasmon is given for light polarised along a, where the crystal conducts best. That polarisation's ε₁ first rises through zero at 0.32 eV, but with an ε₂ of 65 that is too damped to count as a plasmon. The lowest zero that is sharp, or has little loss, is the plasmon at 10.72 eV.", "Up to 8 eV, the mean ε₂ of the transitions between bands has a local peak of 13 at 3.5 eV. For light polarised along a, the ε₂ of the transitions between bands is already over 1 at 0.3 eV, the lowest energy that is looked at, so no onset is given. A clear window, in which it stays under 1 just above the plasmon, is looked for only where the plasmon lies under 5 eV.", "At 633 nm, by axis, ε is −5.7 + 11i along a, 2.7 + 13i along b and 0.04 + 13i along c. Depending on the polarisation, it reflects 57% along a, 43% along b and 47% along c, a contrast of 14 points.", "Between 0.5 and 5 eV, a small sphere of it in water absorbs with its most prominent peak at 2.48 eV, where its cross-section for each volume is 21 μm² per μm³ and ε is 1.5 + 7.0i for the polarisation that absorbs most. By 5 eV that cross-section has risen further, to 63. The sphere's plasmon needs ε₁ near −3.5 and a small ε₂.", "From 0.77 eV to 2.32 eV, ε₁ is negative for one polarisation and positive for another, and that is the widest of several such stretches. But to count as hyperbolic it has to be larger in size than ε₂ in both, and no such range is 0.05 eV wide. Within that stretch it comes nearest at 2.13 eV, where ε is −3.1 + 8.5i along a, 3.9 + 11i along b and 0.03 + 12i along c."]}, "run_times": {"this_property": ["r²SCAN single point with independent-particle optics (11 atoms, 288 k-points, 72-point k-mesh for the optics, 170 bands, k·p interpolation between the k-points): 98 s on 4 vCPUs (AMD EPYC)."]}}